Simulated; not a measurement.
{"formula": "BaV2O6", "space_group": "C2/m", "property": "electric field gradients and quadrupole couplings", "method": {"name": "r²SCAN", "program": "dft", "known_error": "In our tests on 74 crystals, 83 quadrupole couplings of various elements lay typically 10% from the measured ones, and within 25% four times in five, though small ones can be far off."}, "notes": ["The gradients are for atoms at rest. Vzz is the tensor's principal value of largest size. A coupling is the size of eQVzz/h, for the isotope's tabulated quadrupole moment Q (Stone, IAEA, INDC(NDS)-0833, 2021). A site's number counts its element's sites in the structure's order.", "The remaining notes are on the crystal's structure and ground state.", "In our tests on thirteen oxides of pentavalent V, the gap in r²SCAN was from 13% narrower than the measured one to 30% wider, and more often wider."], "caution": "Some of these results are doubtful; see the notes after them.", "values": {"sites": {"Ba": {"Vzz_1e21_V_per_m2": 5.11, "asymmetry": 0.28, "isotope": "137Ba", "quadrupole_coupling_size_MHz": 29.2, "highest_NQR_line_MHz": 14.8}, "V": {"Vzz_1e21_V_per_m2": 5.33, "asymmetry": 0.24, "Vzz_axis": "along b", "isotope": "51V", "quadrupole_coupling_size_MHz": 6.7, "highest_NQR_line_MHz": 1.43}, "O1": {"Vzz_1e21_V_per_m2": -3.41, "asymmetry": 0.82, "isotope": "17O", "quadrupole_coupling_size_MHz": 2.11, "highest_NQR_line_MHz": 0.574}, "O2": {"Vzz_1e21_V_per_m2": -5.23, "asymmetry": 0.78, "isotope": "17O", "quadrupole_coupling_size_MHz": 3.24, "highest_NQR_line_MHz": 0.887}, "O3": {"Vzz_1e21_V_per_m2": -3.26, "asymmetry": 0.35, "isotope": "17O", "quadrupole_coupling_size_MHz": 2.02, "highest_NQR_line_MHz": 0.591}}}, "structure": {"cell": {"a": 11.027, "b": 3.754, "c": 7.477, "beta": 102.52}, "sites": [["Ba", "2a", 0, 0, 0], ["V", "4i", 0.2341, 0, 0.6564], ["O", "4i", 0.0984, 0, 0.7062], ["O", "4i", 0.2485, 0, 0.4015], ["O", "4i", 0.3436, 0, 0.8507]], "relaxed_in": "r²SCAN", "starting_structure": "a guess, made by putting other elements into another crystal's structure, and relaxing or resizing it with learned potentials"}, "ground_state": {"method": "r²SCAN", "program": "dft", "energy_above_hull_meV_per_atom": 72, "magnetic_order": "none"}, "notes_on_the_results": {"notes": ["By Löwdin's projections, V's d orbitals hold 3.22 electrons, and dxy + dx²−y² − (dxz + dyz)/2 − dz² is +0.24, with z along the axis of Vzz. These counts move charge from anions to cations, so they compare only between sites with like neighbours, and to about 0.03 electron. A positive imbalance makes Vzz more positive, but uneven p orbitals, which aren't counted, often outweigh it.", "Where the asymmetry is near 1, Vzz's sign and axis say little.", "The remaining notes are on the crystal's structure and ground state.", "The crystal lies 72 meV per atom above another structure of this formula, one from the Materials Project in space group C222."]}, "run_times": {"this_property": ["r²SCAN single point with electric field gradients (9 atoms, 288 k-points): 13 s on 4 vCPUs (AMD EPYC).", "r²SCAN single point (9 atoms, 288 k-points): 11 s on 4 vCPUs (AMD EPYC).", "Together these used 96 vCPU-seconds."]}}